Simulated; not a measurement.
{"formula": "YbRh2SiP", "space_group": "I4mm", "property": "Bader charges", "method": {"name": "r²SCAN, with Bader's analysis of the density", "program": "our DFT code", "known_error": "In our tests on over 100 crystals, our DFT code's and VASP's mean charges of an element differed by 0.01 e in the median, and by about 0.3 e at most, in perchlorates, where our DFT code's match a calculation with all the electrons."}, "notes": ["A Bader charge is not an oxidation state: in a salt it's usually smaller, and in an alloy it also counts how the atoms share the space.", "Our own script averages the atoms' charges, and gives any maximum of the density on a bond between two like atoms of a non-metal or metalloid to those atoms.", "Electrons between the atoms, as in an electride, count as an atom's unless the density has a maximum there.", "The values leave out spin–orbit coupling.", "The remaining notes are on the crystal's structure and ground state.", "r²SCAN binds trivalent Yb too weakly, by about 0.6 eV for each Yb atom beyond its usual error, and divalent YbCl₂ by 0.4, in our tests against measurement. It also puts Yb's filled 4f levels too high, which narrows the gap of a compound of divalent Yb or closes it."], "caution": "The crystal's structure or ground state is in some doubt; see the notes after the results.", "values": {"mean_charges_e": {"Yb": 1.49, "Rh": -0.66, "Si": 0.72, "P": -0.89}, "mean_basin_volumes_Å3": {"Yb": 14.6, "Rh": 17.3, "Si": 12.0, "P": 17.3}}, "structure": {"cell": {"a": 3.99, "c": 9.852}, "sites": [["Yb", "2a", 0, 0, 0], ["Rh", "4b", 0, 0.5, 0.2472], ["Si", "2a", 0, 0, 0.3788], ["P", "2a", 0, 0, 0.6145]], "relaxed_in": "r²SCAN", "starting_structure": "a calculated one from the Open Quantum Materials Database"}, "ground_state": {"method": "r²SCAN", "program": "our DFT code", "energy_above_hull_meV_per_atom": 0, "magnetic_order": "none"}, "notes_on_the_results": {"notes": ["The remaining notes are on the crystal's structure and ground state.", "Spin–orbit coupling takes the ground state's density of states at the Fermi level from 0.60 to 1.04 per eV per atom. So large a change may come from a sharp peak, and is then unreliable."]}, "run_times": {"this_property": ["Our DFT code, r²SCAN single point with Bader charges (5 atoms, 1,125 k-points): 12 s on 4 vCPUs (AMD EPYC)."]}}